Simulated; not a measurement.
{"series": "addition to dangling bonds, as the reaction changes (crystal: Si; face: (001)-2×1; cover of the other sites: H; at the two atoms of one dimer (bare Ge and bare Ge))", "what_changes": "the reaction", "about": "These values are gathered from the members' own records, and the series may have further members that aren't given here. A pair of members is compared in the methods that have both. The methods disagree on it if two put it in opposite orders, each by more than any stated margin, and it's otherwise too close to tell if one is within that margin. Signs are counted likewise. A percentage is null where the mean size is within the margin. Agreement between methods doesn't show that they're right.", "quantities": [{"quantity": "the barrier from the lowest earlier minimum on the surface to the saddle, in eV", "methods_and_checks": [{"for": ["C₂H₂(g) → C₂H₂*", "C₂H₄(g) → C₂H₄*", "GeCl₂(g) → GeCl₂*", "GeH₂(g) → GeH₂*", "SiCl₂(g) → SiCl₂*", "SiH₂(g) → SiH₂*"], "about": "Plane-wave PAW DFT on slabs in the DFT code, with no zero-point terms. A learned potential proposed the structures, r²SCAN+rVV10 converged them, and any other method is a single point on those. This sort of step missed our check against measurements. Against the measured activation energy of acetylene's sticking on Si(001), with zero-point terms added and the lowest of our mechanisms, r²SCAN+rVV10 was 0.50 eV too low (311% of its size). On the same structures the error was 0.48 eV (302%) in HSE06-D3(BJ), 0.41 eV (255%) in rev-vdW-DF2, 0.01 eV (6%) in RPBE. An apparent activation energy of sticking is only a rough measure of the saddle's energy from the gas. RPBE has no dispersion term, so can put a state that dispersion binds, as it does a large adsorbed molecule, far too high. The methods' agreement is therefore also counted without it. A value “on a cluster” is a hybrid's on the slab, corrected to the named method on a cluster that is cut from it, and so isn't independent of that hybrid's."}, {"for": ["SiHCl(g) → SiHCl*"], "about": "Plane-wave PAW DFT on slabs in the DFT code, with no zero-point terms. A learned potential proposed the structures, r²SCAN+rVV10 converged them, and any other method is a single point on those. This sort of step missed our check against measurements. Against the measured activation energy of acetylene's sticking on Si(001), with zero-point terms added and the lowest of our mechanisms, r²SCAN+rVV10 was 0.50 eV too low (311% of its size). On the same structures the error was 0.48 eV (302%) in HSE06-D3(BJ), 0.41 eV (255%) in rev-vdW-DF2, 0.01 eV (6%) in RPBE. An apparent activation energy of sticking is only a rough measure of the saddle's energy from the gas. RPBE has no dispersion term, so can put a state that dispersion binds, as it does a large adsorbed molecule, far too high. The methods' agreement is therefore also counted without it."}], "members": [{"member": "C₂H₂(g) → C₂H₂*", "r²SCAN+rVV10": 0.22, "CCSD(T) on a cluster": 0.42, "HSE06-D3(BJ)": 0.3, "rev-vdW-DF2": 0.24, "RPBE": 0.23, "ωB97M-V": 0.49}, {"member": "C₂H₄(g) → C₂H₄*", "r²SCAN+rVV10": 0.29, "CCSD(T) on a cluster": 0.44, "HSE06-D3(BJ)": 0.34, "rev-vdW-DF2": 0.31, "RPBE": 0.26, "ωB97M-V": 0.53}, {"member": "GeCl₂(g) → GeCl₂*", "note": "A path with no barrier was found."}, {"member": "GeH₂(g) → GeH₂*", "note": "A path with no barrier was found."}, {"member": "SiCl₂(g) → SiCl₂*", "note": "A path with no barrier was found."}, {"member": "SiHCl(g) → SiHCl*", "note": "Its own record lists a doubt. Its barrier counts from a state that already has one of the new bonds, so its saddle is only the later part's.", "r²SCAN+rVV10": 0.16, "HSE06-D3(BJ)": 0.17, "rev-vdW-DF2": 0.13, "RPBE": 0.16, "ωB97M-V": 0.17}, {"member": "SiH₂(g) → SiH₂*", "note": "A path with no barrier was found."}], "agreement": {"margin": 0.03, "all methods but CCSD(T) on a cluster and RPBE": {"on_each_member's_sign": {"agree": 3, "disagree": 0}, "on_each_pair's_order": {"agree": 3, "disagree": 0}}, "all methods": {"on_each_member's_sign": {"agree": 3, "disagree": 0}, "on_each_pair's_order": {"agree": 2, "disagree": 0, "too_close_to_tell": 1}}, "HSE06-D3(BJ) against r²SCAN+rVV10": {"on_each_member's_sign": {"agree": 3, "disagree": 0}, "on_each_pair's_order": {"agree": 3, "disagree": 0}, "mean_difference": 0.0467, "mean_absolute_difference_as_percent_of_the_mean_size": 20.9, "mean_absolute_difference_in_changes_between_members_as_percent_of_their_mean_size": 53.8}, "rev-vdW-DF2 against r²SCAN+rVV10": {"on_each_member's_sign": {"agree": 3, "disagree": 0}, "on_each_pair's_order": {"agree": 3, "disagree": 0}, "mean_difference": 0.00333, "mean_absolute_difference_as_percent_of_the_mean_size": 10.4, "mean_absolute_difference_in_changes_between_members_as_percent_of_their_mean_size": 38.5}, "ωB97M-V against r²SCAN+rVV10": {"on_each_member's_sign": {"agree": 3, "disagree": 0}, "on_each_pair's_order": {"agree": 3, "disagree": 0}, "mean_difference": 0.173, "mean_absolute_difference_as_percent_of_the_mean_size": 77.6, "mean_absolute_difference_in_changes_between_members_as_percent_of_their_mean_size": 200.0}, "RPBE against r²SCAN+rVV10": {"on_each_member's_sign": {"agree": 3, "disagree": 0}, "on_each_pair's_order": {"agree": 2, "disagree": 0, "too_close_to_tell": 1}, "mean_difference": -0.00667, "mean_absolute_difference_as_percent_of_the_mean_size": 6.0, "mean_absolute_difference_in_changes_between_members_as_percent_of_their_mean_size": 30.8}, "CCSD(T) on a cluster against r²SCAN+rVV10": {"on_each_member's_sign": {"agree": 2, "disagree": 0}, "on_each_pair's_order": {"agree": 0, "disagree": 0, "too_close_to_tell": 1}, "mean_difference": 0.175, "mean_absolute_difference_as_percent_of_the_mean_size": 68.6, "mean_absolute_difference_in_changes_between_members_as_percent_of_their_mean_size": 71.4}}}, {"quantity": "the largest rise on the whole way from the reactants to the products, any desorption included, in eV", "methods_and_checks": [{"for": ["C₂H₂(g) → C₂H₂*", "C₂H₄(g) → C₂H₄*", "GeCl₂(g) → GeCl₂*", "GeH₂(g) → GeH₂*", "SiCl₂(g) → SiCl₂*", "SiH₂(g) → SiH₂*"], "about": "Plane-wave PAW DFT on slabs in the DFT code, with no zero-point terms. A learned potential proposed the structures, r²SCAN+rVV10 converged them, and any other method is a single point on those. This sort of step missed our check against measurements. Against the measured activation energy of acetylene's sticking on Si(001), with zero-point terms added and the lowest of our mechanisms, r²SCAN+rVV10 was 0.50 eV too low (311% of its size). On the same structures the error was 0.48 eV (302%) in HSE06-D3(BJ), 0.41 eV (255%) in rev-vdW-DF2, 0.01 eV (6%) in RPBE. An apparent activation energy of sticking is only a rough measure of the saddle's energy from the gas. RPBE has no dispersion term, so can put a state that dispersion binds, as it does a large adsorbed molecule, far too high. The methods' agreement is therefore also counted without it. A value “on a cluster” is a hybrid's on the slab, corrected to the named method on a cluster that is cut from it, and so isn't independent of that hybrid's."}, {"for": ["SiHCl(g) → SiHCl*"], "about": "Plane-wave PAW DFT on slabs in the DFT code, with no zero-point terms. A learned potential proposed the structures, r²SCAN+rVV10 converged them, and any other method is a single point on those. This sort of step missed our check against measurements. Against the measured activation energy of acetylene's sticking on Si(001), with zero-point terms added and the lowest of our mechanisms, r²SCAN+rVV10 was 0.50 eV too low (311% of its size). On the same structures the error was 0.48 eV (302%) in HSE06-D3(BJ), 0.41 eV (255%) in rev-vdW-DF2, 0.01 eV (6%) in RPBE. An apparent activation energy of sticking is only a rough measure of the saddle's energy from the gas. RPBE has no dispersion term, so can put a state that dispersion binds, as it does a large adsorbed molecule, far too high. The methods' agreement is therefore also counted without it."}], "members": [{"member": "C₂H₂(g) → C₂H₂*", "r²SCAN+rVV10": 0.22, "CCSD(T) on a cluster": 0.42, "HSE06-D3(BJ)": 0.3, "rev-vdW-DF2": 0.24, "RPBE": 0.23, "ωB97M-V": 0.49}, {"member": "C₂H₄(g) → C₂H₄*", "r²SCAN+rVV10": 0.29, "CCSD(T) on a cluster": 0.44, "HSE06-D3(BJ)": 0.34, "rev-vdW-DF2": 0.31, "RPBE": 0.26, "ωB97M-V": 0.53}, {"member": "GeCl₂(g) → GeCl₂*", "note": "A path with no barrier was found. The rise from the adsorbed complex is unknown."}, {"member": "GeH₂(g) → GeH₂*", "note": "No saddle was found.", "r²SCAN+rVV10": 0.0}, {"member": "SiCl₂(g) → SiCl₂*", "note": "A path with no barrier was found. The rise from the adsorbed complex is unknown."}, {"member": "SiHCl(g) → SiHCl*", "note": "Its own record lists a doubt. Its barrier counts from a state that already has one of the new bonds, so its saddle is only the later part's.", "r²SCAN+rVV10": 0.16, "HSE06-D3(BJ)": 0.17, "rev-vdW-DF2": 0.13, "RPBE": 0.16, "ωB97M-V": 0.17}, {"member": "SiH₂(g) → SiH₂*", "note": "No saddle was found. Its own record lists a doubt.", "r²SCAN+rVV10": 0.0}], "agreement": {"margin": 0.03, "all methods but CCSD(T) on a cluster and RPBE": {"on_each_member's_sign": {"agree": 3, "disagree": 0}, "on_each_pair's_order": {"agree": 3, "disagree": 0}}, "all methods": {"on_each_member's_sign": {"agree": 3, "disagree": 0}, "on_each_pair's_order": {"agree": 2, "disagree": 0, "too_close_to_tell": 1}}, "HSE06-D3(BJ) against r²SCAN+rVV10": {"on_each_member's_sign": {"agree": 3, "disagree": 0}, "on_each_pair's_order": {"agree": 3, "disagree": 0}, "mean_difference": 0.0467, "mean_absolute_difference_as_percent_of_the_mean_size": 20.9, "mean_absolute_difference_in_changes_between_members_as_percent_of_their_mean_size": 53.8}, "rev-vdW-DF2 against r²SCAN+rVV10": {"on_each_member's_sign": {"agree": 3, "disagree": 0}, "on_each_pair's_order": {"agree": 3, "disagree": 0}, "mean_difference": 0.00333, "mean_absolute_difference_as_percent_of_the_mean_size": 10.4, "mean_absolute_difference_in_changes_between_members_as_percent_of_their_mean_size": 38.5}, "ωB97M-V against r²SCAN+rVV10": {"on_each_member's_sign": {"agree": 3, "disagree": 0}, "on_each_pair's_order": {"agree": 3, "disagree": 0}, "mean_difference": 0.173, "mean_absolute_difference_as_percent_of_the_mean_size": 77.6, "mean_absolute_difference_in_changes_between_members_as_percent_of_their_mean_size": 200.0}, "RPBE against r²SCAN+rVV10": {"on_each_member's_sign": {"agree": 3, "disagree": 0}, "on_each_pair's_order": {"agree": 2, "disagree": 0, "too_close_to_tell": 1}, "mean_difference": -0.00667, "mean_absolute_difference_as_percent_of_the_mean_size": 6.0, "mean_absolute_difference_in_changes_between_members_as_percent_of_their_mean_size": 30.8}, "CCSD(T) on a cluster against r²SCAN+rVV10": {"on_each_member's_sign": {"agree": 2, "disagree": 0}, "on_each_pair's_order": {"agree": 0, "disagree": 0, "too_close_to_tell": 1}, "mean_difference": 0.175, "mean_absolute_difference_as_percent_of_the_mean_size": 68.6, "mean_absolute_difference_in_changes_between_members_as_percent_of_their_mean_size": 71.4}}}, {"quantity": "the saddle's energy from the gas, in eV", "methods_and_checks": [{"for": ["C₂H₂(g) → C₂H₂*", "C₂H₄(g) → C₂H₄*", "GeCl₂(g) → GeCl₂*", "GeH₂(g) → GeH₂*", "SiCl₂(g) → SiCl₂*", "SiH₂(g) → SiH₂*"], "about": "Plane-wave PAW DFT on slabs in the DFT code, with no zero-point terms. A learned potential proposed the structures, r²SCAN+rVV10 converged them, and any other method is a single point on those. This sort of step missed our check against measurements. Against the measured activation energy of acetylene's sticking on Si(001), with zero-point terms added and the lowest of our mechanisms, r²SCAN+rVV10 was 0.50 eV too low (311% of its size). On the same structures the error was 0.48 eV (302%) in HSE06-D3(BJ), 0.41 eV (255%) in rev-vdW-DF2, 0.01 eV (6%) in RPBE. An apparent activation energy of sticking is only a rough measure of the saddle's energy from the gas. RPBE has no dispersion term, so can put a state that dispersion binds, as it does a large adsorbed molecule, far too high. The methods' agreement is therefore also counted without it. A value “on a cluster” is a hybrid's on the slab, corrected to the named method on a cluster that is cut from it, and so isn't independent of that hybrid's."}, {"for": ["SiHCl(g) → SiHCl*"], "about": "Plane-wave PAW DFT on slabs in the DFT code, with no zero-point terms. A learned potential proposed the structures, r²SCAN+rVV10 converged them, and any other method is a single point on those. This sort of step missed our check against measurements. Against the measured activation energy of acetylene's sticking on Si(001), with zero-point terms added and the lowest of our mechanisms, r²SCAN+rVV10 was 0.50 eV too low (311% of its size). On the same structures the error was 0.48 eV (302%) in HSE06-D3(BJ), 0.41 eV (255%) in rev-vdW-DF2, 0.01 eV (6%) in RPBE. An apparent activation energy of sticking is only a rough measure of the saddle's energy from the gas. RPBE has no dispersion term, so can put a state that dispersion binds, as it does a large adsorbed molecule, far too high. The methods' agreement is therefore also counted without it."}], "members": [{"member": "C₂H₂(g) → C₂H₂*", "r²SCAN+rVV10": -0.3, "CCSD(T) on a cluster": -0.03, "HSE06-D3(BJ)": -0.27, "rev-vdW-DF2": -0.21, "RPBE": 0.2, "ωB97M-V": -0.09}, {"member": "C₂H₄(g) → C₂H₄*", "r²SCAN+rVV10": -0.41, "CCSD(T) on a cluster": -0.19, "HSE06-D3(BJ)": -0.39, "rev-vdW-DF2": -0.3, "RPBE": 0.18, "ωB97M-V": -0.19}, {"member": "GeCl₂(g) → GeCl₂*", "note": "A path with no barrier was found."}, {"member": "GeH₂(g) → GeH₂*", "note": "A path with no barrier was found."}, {"member": "SiCl₂(g) → SiCl₂*", "note": "A path with no barrier was found."}, {"member": "SiHCl(g) → SiHCl*", "note": "Its own record lists a doubt. Its barrier counts from a state that already has one of the new bonds, so its saddle is only the later part's.", "r²SCAN+rVV10": -1.82, "HSE06-D3(BJ)": -1.91, "rev-vdW-DF2": -1.56, "RPBE": -1.02, "ωB97M-V": -1.73}, {"member": "SiH₂(g) → SiH₂*", "note": "A path with no barrier was found."}], "agreement": {"margin": 0.03, "all methods but CCSD(T) on a cluster and RPBE": {"on_each_member's_sign": {"agree": 3, "disagree": 0}, "on_each_pair's_order": {"agree": 3, "disagree": 0}}, "all methods": {"on_each_member's_sign": {"agree": 1, "disagree": 2}, "on_each_pair's_order": {"agree": 2, "disagree": 0, "too_close_to_tell": 1}}, "HSE06-D3(BJ) against r²SCAN+rVV10": {"on_each_member's_sign": {"agree": 3, "disagree": 0}, "on_each_pair's_order": {"agree": 3, "disagree": 0}, "mean_difference": -0.0133, "mean_absolute_difference_as_percent_of_the_mean_size": 5.5, "mean_absolute_difference_in_changes_between_members_as_percent_of_their_mean_size": 7.9}, "rev-vdW-DF2 against r²SCAN+rVV10": {"on_each_member's_sign": {"agree": 3, "disagree": 0}, "on_each_pair's_order": {"agree": 3, "disagree": 0}, "mean_difference": 0.153, "mean_absolute_difference_as_percent_of_the_mean_size": 18.2, "mean_absolute_difference_in_changes_between_members_as_percent_of_their_mean_size": 11.2}, "ωB97M-V against r²SCAN+rVV10": {"on_each_member's_sign": {"agree": 3, "disagree": 0}, "on_each_pair's_order": {"agree": 3, "disagree": 0}, "mean_difference": 0.173, "mean_absolute_difference_as_percent_of_the_mean_size": 20.6, "mean_absolute_difference_in_changes_between_members_as_percent_of_their_mean_size": 8.6}, "RPBE against r²SCAN+rVV10": {"on_each_member's_sign": {"agree": 1, "disagree": 2}, "on_each_pair's_order": {"agree": 2, "disagree": 0, "too_close_to_tell": 1}, "mean_difference": 0.63, "mean_absolute_difference_as_percent_of_the_mean_size": 74.7, "mean_absolute_difference_in_changes_between_members_as_percent_of_their_mean_size": 19.7}, "CCSD(T) on a cluster against r²SCAN+rVV10": {"on_each_member's_sign": {"agree": 1, "disagree": 0, "too_close_to_tell": 1}, "on_each_pair's_order": {"agree": 1, "disagree": 0}, "mean_difference": 0.245, "mean_absolute_difference_as_percent_of_the_mean_size": 69.0, "mean_absolute_difference_in_changes_between_members_as_percent_of_their_mean_size": 45.5}}}, {"quantity": "the adsorption energy, in eV", "methods_and_checks": [{"for": ["C₂H₂(g) → C₂H₂*", "C₂H₄(g) → C₂H₄*", "GeCl₂(g) → GeCl₂*", "SiCl₂(g) → SiCl₂*"], "about": "Plane-wave PAW DFT on slabs in the DFT code, with no zero-point terms. A learned potential proposed the structures, r²SCAN+rVV10 converged them, and any other method is a single point on those. This sort of step missed our check against measurements. Against the measured activation energy of acetylene's sticking on Si(001), with zero-point terms added and the lowest of our mechanisms, r²SCAN+rVV10 was 0.50 eV too low (311% of its size). On the same structures the error was 0.48 eV (302%) in HSE06-D3(BJ), 0.41 eV (255%) in rev-vdW-DF2, 0.01 eV (6%) in RPBE. An apparent activation energy of sticking is only a rough measure of the saddle's energy from the gas. RPBE has no dispersion term, so can put a state that dispersion binds, as it does a large adsorbed molecule, far too high. The methods' agreement is therefore also counted without it. A value “on a cluster” is a hybrid's on the slab, corrected to the named method on a cluster that is cut from it, and so isn't independent of that hybrid's."}, {"for": ["SiHCl(g) → SiHCl*"], "about": "Plane-wave PAW DFT on slabs in the DFT code, with no zero-point terms. A learned potential proposed the structures, r²SCAN+rVV10 converged them, and any other method is a single point on those. This sort of step missed our check against measurements. Against the measured activation energy of acetylene's sticking on Si(001), with zero-point terms added and the lowest of our mechanisms, r²SCAN+rVV10 was 0.50 eV too low (311% of its size). On the same structures the error was 0.48 eV (302%) in HSE06-D3(BJ), 0.41 eV (255%) in rev-vdW-DF2, 0.01 eV (6%) in RPBE. An apparent activation energy of sticking is only a rough measure of the saddle's energy from the gas. RPBE has no dispersion term, so can put a state that dispersion binds, as it does a large adsorbed molecule, far too high. The methods' agreement is therefore also counted without it."}], "members": [{"member": "C₂H₂(g) → C₂H₂*", "r²SCAN+rVV10": -0.51, "CCSD(T) on a cluster": -0.46, "HSE06-D3(BJ)": -0.57, "rev-vdW-DF2": -0.45, "RPBE": -0.03, "ωB97M-V": -0.58}, {"member": "C₂H₄(g) → C₂H₄*", "r²SCAN+rVV10": -0.7, "CCSD(T) on a cluster": -0.63, "HSE06-D3(BJ)": -0.73, "rev-vdW-DF2": -0.61, "RPBE": -0.08, "ωB97M-V": -0.73}, {"member": "GeCl₂(g) → GeCl₂*", "note": "The gas was only found bound by one of the step's own new bonds."}, {"member": "SiCl₂(g) → SiCl₂*", "note": "The gas was only found bound by one of the step's own new bonds."}, {"member": "SiHCl(g) → SiHCl*", "note": "The gas was only found bound by one of the step's own new bonds."}], "agreement": {"margin": 0.03, "all methods but CCSD(T) on a cluster and RPBE": {"on_each_member's_sign": {"agree": 2, "disagree": 0}, "on_each_pair's_order": {"agree": 1, "disagree": 0}}, "all methods": {"on_each_member's_sign": {"agree": 1, "disagree": 0, "too_close_to_tell": 1}, "on_each_pair's_order": {"agree": 1, "disagree": 0}}, "HSE06-D3(BJ) against r²SCAN+rVV10": {"on_each_member's_sign": {"agree": 2, "disagree": 0}, "on_each_pair's_order": {"agree": 1, "disagree": 0}, "mean_difference": -0.045, "mean_absolute_difference_as_percent_of_the_mean_size": 7.4, "mean_absolute_difference_in_changes_between_members_as_percent_of_their_mean_size": 15.8}, "rev-vdW-DF2 against r²SCAN+rVV10": {"on_each_member's_sign": {"agree": 2, "disagree": 0}, "on_each_pair's_order": {"agree": 1, "disagree": 0}, "mean_difference": 0.075, "mean_absolute_difference_as_percent_of_the_mean_size": 12.4, "mean_absolute_difference_in_changes_between_members_as_percent_of_their_mean_size": 15.8}, "ωB97M-V against r²SCAN+rVV10": {"on_each_member's_sign": {"agree": 2, "disagree": 0}, "on_each_pair's_order": {"agree": 1, "disagree": 0}, "mean_difference": -0.05, "mean_absolute_difference_as_percent_of_the_mean_size": 8.3, "mean_absolute_difference_in_changes_between_members_as_percent_of_their_mean_size": 21.1}, "CCSD(T) on a cluster against r²SCAN+rVV10": {"on_each_member's_sign": {"agree": 2, "disagree": 0}, "on_each_pair's_order": {"agree": 1, "disagree": 0}, "mean_difference": 0.06, "mean_absolute_difference_as_percent_of_the_mean_size": 9.9, "mean_absolute_difference_in_changes_between_members_as_percent_of_their_mean_size": 10.5}, "RPBE against r²SCAN+rVV10": {"on_each_member's_sign": {"agree": 1, "disagree": 0, "too_close_to_tell": 1}, "on_each_pair's_order": {"agree": 1, "disagree": 0}, "mean_difference": 0.55, "mean_absolute_difference_as_percent_of_the_mean_size": 90.9, "mean_absolute_difference_in_changes_between_members_as_percent_of_their_mean_size": 73.7}}}, {"quantity": "the reaction energy, in eV", "methods_and_checks": [{"for": ["C₂H₂(g) → C₂H₂*", "C₂H₄(g) → C₂H₄*", "GeCl₂(g) → GeCl₂*", "GeH₂(g) → GeH₂*", "SiCl₂(g) → SiCl₂*", "SiH₂(g) → SiH₂*"], "about": "Plane-wave PAW DFT on slabs in the DFT code, with no zero-point terms. A learned potential proposed the structures, r²SCAN+rVV10 converged them, and any other method is a single point on those. This sort of step missed our check against measurements. Against the measured activation energy of acetylene's sticking on Si(001), with zero-point terms added and the lowest of our mechanisms, r²SCAN+rVV10 was 0.50 eV too low (311% of its size). On the same structures the error was 0.48 eV (302%) in HSE06-D3(BJ), 0.41 eV (255%) in rev-vdW-DF2, 0.01 eV (6%) in RPBE. An apparent activation energy of sticking is only a rough measure of the saddle's energy from the gas. RPBE has no dispersion term, so can put a state that dispersion binds, as it does a large adsorbed molecule, far too high. The methods' agreement is therefore also counted without it. A value “on a cluster” is a hybrid's on the slab, corrected to the named method on a cluster that is cut from it, and so isn't independent of that hybrid's."}, {"for": ["SiHCl(g) → SiHCl*"], "about": "Plane-wave PAW DFT on slabs in the DFT code, with no zero-point terms. A learned potential proposed the structures, r²SCAN+rVV10 converged them, and any other method is a single point on those. This sort of step missed our check against measurements. Against the measured activation energy of acetylene's sticking on Si(001), with zero-point terms added and the lowest of our mechanisms, r²SCAN+rVV10 was 0.50 eV too low (311% of its size). On the same structures the error was 0.48 eV (302%) in HSE06-D3(BJ), 0.41 eV (255%) in rev-vdW-DF2, 0.01 eV (6%) in RPBE. An apparent activation energy of sticking is only a rough measure of the saddle's energy from the gas. RPBE has no dispersion term, so can put a state that dispersion binds, as it does a large adsorbed molecule, far too high. The methods' agreement is therefore also counted without it."}], "members": [{"member": "C₂H₂(g) → C₂H₂*", "r²SCAN+rVV10": -2.19, "CCSD(T) on a cluster": -2.13, "HSE06-D3(BJ)": -2.25, "rev-vdW-DF2": -1.86, "RPBE": -1.43, "ωB97M-V": -2.15}, {"member": "C₂H₄(g) → C₂H₄*", "r²SCAN+rVV10": -1.6, "CCSD(T) on a cluster": -1.58, "HSE06-D3(BJ)": -1.65, "rev-vdW-DF2": -1.27, "RPBE": -0.79, "ωB97M-V": -1.61}, {"member": "GeCl₂(g) → GeCl₂*", "r²SCAN+rVV10": -1.58, "HSE06-D3(BJ)": -1.62, "rev-vdW-DF2": -1.11, "RPBE": -0.53, "ωB97M-V on a cluster": -1.32}, {"member": "GeH₂(g) → GeH₂*", "r²SCAN+rVV10": -2.84, "CCSD(T) on a cluster": -2.72, "HSE06-D3(BJ)": -2.78, "rev-vdW-DF2": -2.32, "RPBE": -1.9, "ωB97M-V": -2.54}, {"member": "SiCl₂(g) → SiCl₂*", "r²SCAN+rVV10": -2.49, "HSE06-D3(BJ)": -2.5, "rev-vdW-DF2": -1.96, "RPBE": -1.38, "ωB97M-V on a cluster": -2.16}, {"member": "SiHCl(g) → SiHCl*", "note": "Other bonds changed too, so its value isn't this step's."}, {"member": "SiH₂(g) → SiH₂*", "note": "Its own record lists a doubt.", "r²SCAN+rVV10": -3.47, "HSE06-D3(BJ)": -3.41, "rev-vdW-DF2": -2.98, "RPBE": -2.61, "ωB97M-V": -3.12}], "agreement": {"margin": 0.03, "all methods but CCSD(T) on a cluster and RPBE and ωB97M-V on a cluster": {"on_each_member's_sign": {"agree": 6, "disagree": 0}, "on_each_pair's_order": {"agree": 14, "disagree": 0, "too_close_to_tell": 1}}, "all methods": {"on_each_member's_sign": {"agree": 6, "disagree": 0}, "on_each_pair's_order": {"agree": 13, "disagree": 1, "too_close_to_tell": 1}}, "HSE06-D3(BJ) against r²SCAN+rVV10": {"on_each_member's_sign": {"agree": 6, "disagree": 0}, "on_each_pair's_order": {"agree": 14, "disagree": 0, "too_close_to_tell": 1}, "mean_difference": -0.00667, "mean_absolute_difference_as_percent_of_the_mean_size": 2.0, "mean_absolute_difference_in_changes_between_members_as_percent_of_their_mean_size": 7.1}, "rev-vdW-DF2 against r²SCAN+rVV10": {"on_each_member's_sign": {"agree": 6, "disagree": 0}, "on_each_pair's_order": {"agree": 14, "disagree": 0, "too_close_to_tell": 1}, "mean_difference": 0.445, "mean_absolute_difference_as_percent_of_the_mean_size": 18.8, "mean_absolute_difference_in_changes_between_members_as_percent_of_their_mean_size": 11.8}, "ωB97M-V against r²SCAN+rVV10": {"on_each_member's_sign": {"agree": 4, "disagree": 0}, "on_each_pair's_order": {"agree": 6, "disagree": 0}, "mean_difference": 0.17, "mean_absolute_difference_as_percent_of_the_mean_size": 6.9, "mean_absolute_difference_in_changes_between_members_as_percent_of_their_mean_size": 21.4}, "RPBE against r²SCAN+rVV10": {"on_each_member's_sign": {"agree": 6, "disagree": 0}, "on_each_pair's_order": {"agree": 13, "disagree": 1, "too_close_to_tell": 1}, "mean_difference": 0.922, "mean_absolute_difference_as_percent_of_the_mean_size": 39.0, "mean_absolute_difference_in_changes_between_members_as_percent_of_their_mean_size": 18.9}, "CCSD(T) on a cluster against r²SCAN+rVV10": {"on_each_member's_sign": {"agree": 3, "disagree": 0}, "on_each_pair's_order": {"agree": 3, "disagree": 0}, "mean_difference": 0.0667, "mean_absolute_difference_as_percent_of_the_mean_size": 3.0, "mean_absolute_difference_in_changes_between_members_as_percent_of_their_mean_size": 8.1}, "ωB97M-V on a cluster against r²SCAN+rVV10": {"on_each_member's_sign": {"agree": 2, "disagree": 0}, "on_each_pair's_order": {"agree": 1, "disagree": 0}, "mean_difference": 0.295, "mean_absolute_difference_as_percent_of_the_mean_size": 14.5, "mean_absolute_difference_in_changes_between_members_as_percent_of_their_mean_size": 7.7}}}]}